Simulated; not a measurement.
{"formula": "Ca3Au2Bi", "space_group": "P-3m1", "property": "optical response and colour of a metal", "method": {"name": "r²SCAN", "program": "dft", "known_error": "In our tests on 21 metals, its reflectance near 633 nm missed the measured one by 4 percentage points in the median, but by 19 to 28 in copper, TiN and AuAl₂, and in an earlier test by 38 in VN."}, "notes": ["The spectrum is that of independent particles, without local fields or spin–orbit coupling. The free electrons' damping isn't calculated, but taken as 0.1 eV. The transitions between bands are smeared by 0.1 eV, and their lifetimes, which would smooth peaks and dips, are left out.", "A reflectance is a flat surface's at normal incidence, and the colour is that of its mirror reflection in daylight. They and ε are means over polarisations. The film is free-standing and has that mean ε, and the sunlight is AM1.5G. The sphere is far smaller than the wavelength, and a value for a range is a mean over photon energy.", "r²SCAN puts the filled d bands of Au too high, so any transitions from them begin too low, in a true metal by some tenths of an eV.", "The lowest plasmon is taken as the first energy at which ε₁ rises through zero with an ε₂ under 2, or under 5 if that zero is sharp. The strongest peak of energy loss can lie far higher. Over 8 eV ε₁ often grazes zero, so the plasmon can be many eV wide, and another zero could have counted. Its energy hasn't been tested against measurement."], "structure": {"cell": {"a": 5.167, "c": 13.652}, "sites": [["Ca", "2c", 0, 0, 0.2371], ["Ca", "2d", "1/3", "2/3", 0.0785], ["Ca", "2d", "1/3", "2/3", 0.579], ["Au", "1a", 0, 0, 0], ["Au", "1b", 0, 0, 0.5], ["Au", "2d", "1/3", "2/3", 0.8617], ["Bi", "2d", "1/3", "2/3", 0.3295]], "relaxed_in": "r²SCAN", "starting_structure": "a calculated one from the Alexandria database"}, "values": {"unscreened_plasma_energy_of_free_electrons_eV": 2.56, "least_unscreened_plasma_energy_over_polarisations_eV": 1.98, "polarisation_of_plasmon_and_onset": "across c", "lowest_plasmon_eV": 10.83, "interband_onset_eV": null, "reflectance_percent": {"450 nm": 52, "550 nm": 49, "633 nm": 58, "650 nm": 58}, "permittivity_at_633_nm": {"ε1": -5.3, "ε2": 18}, "interband_ε2": {"0.5 eV": 40, "0.75 eV": 24, "1 eV": 36, "1.25 eV": 27, "1.5 eV": 27, "2 eV": 16, "3 eV": 8.3, "5 eV": 4.2}, "plasmonic_quality_−ε1/ε2_at_633_nm": 0.3, "colour_CIELAB": {"L*": 77, "a*": 6, "b*": 1, "C*": 6}, "sunlight_absorbed_by_an_opaque_piece_percent": 45, "daylight_through_a_10_nm_film_percent": 33, "width_of_hyperbolic_range_eV": 0.0, "absorption_of_a_small_sphere_in_water_um2_per_um3": {"400 to 700 nm": 23, "700 to 1350 nm": 5.1}, "mean_interband_ε2_from_800_to_2500_nm": 29}, "ground_state": {"method": "r²SCAN", "program": "dft", "energy_above_hull_meV_per_atom": 57, "magnetic_order": "none"}, "notes_on_the_results": {"notes": ["The free electrons' plasma energy is 2.56 eV (2.8 across c and 2.0 along c). The plasmon is given for light polarised across c, where the crystal conducts best. That polarisation's ε₁ first rises through zero at 0.74 eV, but with an ε₂ of 28 that is too damped to count as a plasmon. The lowest zero that is sharp, or has little loss, is the plasmon at 10.83 eV.", "Up to 8 eV, the mean ε₂ of the transitions between bands has local peaks of 41 at 0.4 eV, 36 at 1.0 eV and 5.8 at 5.7 eV. For light polarised across c, the ε₂ of the transitions between bands is already over 1 at 0.3 eV, the lowest energy that is looked at, so no onset is given. A clear window, in which it stays under 1 just above the plasmon, is looked for only where the plasmon lies under 5 eV.", "Between 0.5 and 5 eV, a small sphere of it in water absorbs with its most prominent peak at 4.52 eV, where its cross-section for each volume is 85 μm² per μm³ and ε is −1.8 + 4.5i for the polarisation that absorbs most. The sphere's plasmon needs ε₁ near −3.5 and a small ε₂.", "From 0.3 eV, the lowest energy that is looked at, to 0.73 eV, ε₁ is negative for one polarisation and positive for another, and that is the widest of several such stretches. But to count as hyperbolic it has to be larger in size than ε₂ in both, and no such range is 0.05 eV wide. Within that stretch it comes nearest at 0.31 eV, where ε is −23 + 60i across c and 11 + 29i along c.", "The remaining notes are on the crystal's structure and ground state.", "Spin–orbit coupling takes the ground state's density of states at the Fermi level from 0.27 to 0.33 per eV per atom."]}, "run_times": {"this_property": ["r²SCAN single point with independent-particle optics (12 atoms, 243 k-points, 202 bands, k·p interpolation between the k-points): 2.4 min on 4 vCPUs (AMD EPYC)."]}}